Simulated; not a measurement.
{"formula": "SrCa2Ag4", "space_group": "Immm", "property": "orbital make-up of the electronic states", "method": {"name": "r²SCAN, with Löwdin's projections of the states", "program": "our DFT code", "known_error": "In our tests on 61 crystals, our DFT code and VASP agreed within 0.05 eV on a centre and 1 point on a share nine times in ten, but another choice of orbitals often changes a share by 10 to 60% of itself, and typically moves a centre by 0.1 eV, or by 0.3 for an early metal's d and 0.7 for a metal's p."}, "notes": ["Our DFT code projects the states on free atoms' orbitals, made orthogonal by Löwdin's method, and our own script averages over energy, so counts and shares are approximate.", "A shell's centre is the mean energy of the middle 80% of its filled states, over all its element's atoms, and its marks are the means around their 10% and 90% points. Its count includes its share of the bonds, so a formally empty shell has one too.", "Energies are from the Fermi level, and states are counted down to −12 eV. A shell may have gaps between its marks, so its centre is a mean and needn't be a level. Weight in a distant band can pull a mark far out, and the centre too.", "Densities of states are of both spins, and are converged to about 5%, except beside narrow peaks and in dips. Those at the Fermi level are averaged over about 0.1 eV, so beside a steep edge they take in its tail.", "The empty d shells of Sr and Ca are projected on for the shares, and not for the counts.", "The d shells of Sr and Ca are wide enough to take in part of the neighbours' states, so their weight at the Fermi level can be too high."], "caution": "Some of these results are doubtful; see the notes after them.", "structure": {"cell": {"a": 4.101, "b": 4.618, "c": 19.817}, "sites": [["Sr", "2a", 0, 0, 0], ["Ca", "4j", 0.5, 0, 0.3116], ["Ag", "4i", 0, 0, 0.4306], ["Ag", "4j", 0.5, 0, 0.1487]], "relaxed_in": "r²SCAN", "starting_structure": "a calculated one from the Alexandria database"}, "values": {"filled_shells": {"Ag 4d": {"electrons_per_atom": 9.9, "centre_eV": -5.02, "lower_mark_eV": -5.7, "upper_mark_eV": -4.3}}, "states_at_the_fermi_level_per_eV_per_atom": 0.44, "mean_states_per_eV_per_atom_in_ranges_from_the_fermi_level": {"−1.5 to 0 eV": 0.34, "−0.3 to 0 eV": 0.43, "0 to 0.3 eV": 0.46, "0 to 1.5 eV": 0.67}, "shares_at_the_fermi_level_percent": {"Ca 3d": 29, "Sr 4d": 16, "Ag 4d": 3, "the rest": 52}, "states_at_the_fermi_level_per_eV_per_atom_of_its_element": {"Sr 4d": 0.48, "Ca 3d": 0.45, "Ag 4d": 0.026}}, "ground_state": {"method": "r²SCAN", "program": "our DFT code", "energy_above_hull_meV_per_atom": 10, "magnetic_order": "none"}, "notes_on_the_results": {"notes": ["Within 1.5 eV of the Fermi level the density of states, per eV and atom and averaged over about 0.1 eV, is highest (0.88) at +0.90 eV. Within 1.5 eV of the Fermi level it is lowest (0.21) at −1.40 eV.", "The rest of the states lies in shells that aren't named, such as most elements' outer s, or in no orbital, as between the atoms. At the Fermi level it is so large that the named shells are a poor description. Most metals' empty p shells aren't projected on, so their neighbours' counts and shares take in part of that weight."]}, "run_times": {"this_property": ["Our DFT code, r²SCAN single point with density of states, 2 runs (7 atoms, 9×9×9 k-mesh, 16×16×16 k-mesh for the density of states): 41 s each on 16 vCPUs (AMD EPYC).", "Of these, the runs added for the analysis of the shells (methods run: r²SCAN) used 11 vCPU-minutes.", "Of these, the runs added for the analysis of the Fermi level (methods run: r²SCAN) used 11 vCPU-minutes.", "A calculation may also rest on runs that weren't added for it."]}}